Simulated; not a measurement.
{"molecule": "SiBrI3", "what": "The cross section and rate for the ionisation of bromotriiodosilane by electrons, with its polarisability, in the gas", "formula": "BrI3Si", "about": "Each species is calculated as one molecule in vacuum, in its lowest form found. Molecules are chosen to fill series, and some have never been made.", "series": ["The ions of MBrI3, in the gas", "The ions of SiI3X, in the gas", "The ions of SiBrX3, in the gas", "The ions of SiBr₄₋ₙIₙ, in the gas", "The ions of SiBrIₙ, in the gas"], "method": {"structure": "The lowest form found of the neutral, a singlet, from starts that the learned potential OrbMol-v2 proposed. It was relaxed in ωB97X-D3(BJ), in PySCF.", "cross_section": "The binary-encounter-Bethe (BEB) model of Kim and Rudd (Phys. Rev. A 50, 3954), a formula with no fitted constant, on the binding and kinetic energies of Hartree–Fock orbitals from PySCF 2.15.1. Those are in def2-TZVP. The level with the largest share (92%) of the orbital that ωB97X-D3(BJ)'s ion lacks is moved to ωB97M-V's vertical ionisation energy, as is any that lies above that, and the others keep Hartree–Fock's energies, which are often too deep. The rates depend strongly on those levels, so they're rougher than the peak. It's the total over all the ions that a collision gives, but leaves out excitation followed by autoionisation. Orbitals of like energies are listed together. Atoms beyond Ne have that basis uncontracted, and SBKJC core potentials, after Huo and Kim (Chem. Phys. Lett. 319, 576). Ionisation from those cores is left out.", "on_G₀W₀'s_levels": "The same sum, on ωB97X-D3(BJ)'s orbitals in that basis, with their binding energies from PySCF's G₀W₀ (density-fitted, by analytic continuation), and with no level moved. Each estimates a band of the photoelectron spectrum, without spin–orbit coupling, though beyond about 20 eV a real band often breaks up into satellites. Levels that DFT puts deeper than 40 eV only keep DFT's energies, and are marked so. A level's make-up is Löwdin's, in the free atoms' orbitals.", "dipole_and_polarisability": "ωB97M-V without its VV10 term, in PySCF, with all electrons in x2c-TZVPPall and diffuse functions. The polarisability is the electronic part alone, from the dipole in small static fields."}, "checks_against_measurements": ["On 13 measured peak cross sections of main-group molecules (etchants, CO2 and halides of Si, Ga, Ge and Sn), BEB on Hartree–Fock's levels is off by a mean of 1.54 Å² (20.6%), and it misses the limits that were set beforehand (20% in values, 50% in their differences, and 85% of those with the right sign). Its mean signed error is -9.8%, and its largest is 3.71 Å². Its differences between related molecules are 38% off, and 10 of the 11 that are clearly not zero have the right sign. On those 13, BEB on G₀W₀'s levels is off by 22.7%, and misses the limits too. On 7 more (alcohols, oxides of nitrogen and C2H2), which are too few to judge, the two are off by 12.5% and 20.6%, or 16.1% and 19.5% with a rough value for SiMe4.", "The rates, and the cross sections away from the peak, aren't checked.", "On 240 measured photoelectron bands up to 20 eV, of 50 small closed-shell molecules with no metal (matched in order), G₀W₀ is off by a mean of 0.24 eV (1.6%) and at most 1.0 eV, which passes the limit of 3% that was set beforehand. On 58 measured first bands of closed shells, many with heavy atoms, G₀W₀ is off by a mean of 0.15 eV (1.3%) and at most 0.5 eV, which passes the limit of 3% that was set beforehand. Radicals' aren't checked.", "On 16 measured polarisabilities (of hydrides, halides, three metallocenes and OsO4), ωB97M-V is off by a mean of 0.31 Å³ (3.6%), which passes the limit of 6% that was set beforehand, as do its trends. It had no case like this one, so this counts as unchecked."], "vertical_ionisation_energy_eV": {"ωB97M-V": 9.54, "PBE0-D3(BJ)": 9.11, "r²SCAN-D4": 8.94, "B2GP-PLYP-D3(BJ)": 9.32, "CCSD(T)": 9.44}, "Hartree–Fock_orbitals_[binding_eV,kinetic_eV,electrons]": [[10.1, 14.3, 2, "moved to the ionisation energy"], [10.4, 14.5, 4], [11.0, 14.1, 6], [12.0, 15.9, 4], [13.8, 13.4, 4], [14.2, 15.4, 2], [18.0, 12.6, 2], [24.8, 10.4, 4], [26.1, 9.2, 2], [29.1, 12.0, 2]], "BEB_cross_section_Å²": {"10 eV": 0.1, "12 eV": 1.59, "15 eV": 5.52, "20 eV": 11.3, "30 eV": 17.6, "50 eV": 21.4, "70 eV": 21.1, "100 eV": 19.4, "200 eV": 14.1, "500 eV": 7.74, "1000 eV": 4.56}, "its_peak": {"eV": 56, "Å²": 21.5}, "BEB_rate_coefficient_for_Maxwellian_electrons_m³_per_s": {"kT = 2 eV": {"value": 8.6e-16, "with_the_methods'_highest_and_lowest_ionisation_energies": [8.6e-16, 9.8e-16]}, "kT = 3 eV": {"value": 6.8e-15, "with_the_methods'_highest_and_lowest_ionisation_energies": [6.8e-15, 7.3e-15]}, "kT = 5 eV": {"value": 4e-14, "with_the_methods'_highest_and_lowest_ionisation_energies": [4e-14, 4.2e-14]}, "kT = 10 eV": {"value": 1.8e-13, "with_the_methods'_highest_and_lowest_ionisation_energies": [1.8e-13, 1.9e-13]}}, "on_G₀W₀'s_levels": {"G₀W₀_levels_[binding_eV,kinetic_eV,electrons,make-up]": [[9.7, 14.5, 2, "100% I 5p"], [9.9, 15.0, 4, "89% I 5p"], [10.6, 14.6, 6, "85% I 5p"], [11.3, 15.7, 4, "55% Br 4p, 43% I 5p"], [13.0, 13.2, 4, "50% I 5p, 24% Si 3p"], [13.3, 15.3, 2, "42% Br 4p, 28% I 5p"], [16.6, 12.6, 2, "28% Si 3s, 27% I 5p"], [21.5, 10.6, 4, "85% I 5s"], [22.5, 9.5, 2, "67% I 5s"], [24.9, 12.0, 2, "75% Br 4s"]], "BEB_cross_section_Å²": {"10 eV": 0.086, "12 eV": 2.26, "15 eV": 6.76, "20 eV": 12.9, "30 eV": 19.9, "50 eV": 23.6, "70 eV": 23.2, "100 eV": 21.1, "200 eV": 15.3, "500 eV": 8.32, "1000 eV": 4.89}, "its_peak": {"eV": 54, "Å²": 23.7}, "BEB_rate_coefficient_for_Maxwellian_electrons_m³_per_s": {"kT = 2 eV": 1.1e-15, "kT = 3 eV": 8.2e-15, "kT = 5 eV": 4.7e-14, "kT = 10 eV": 2.1e-13}, "agreement": "Its first level, at 9.72 eV, is 1% below ωB97M-V's vertical ionisation energy without its spin–orbit shift. Its peak is 10% above that on Hartree–Fock's levels, and its rate at kT = 3 eV is 22% above theirs."}, "in_ωB97M-V": {"dipole_moment_D": 0.29, "mean_polarisability_Å³": 22.3}, "atoms_in_ωB97X-D3(BJ)_Å": "Si 0.000 0.000 0.000; Br 1.595 -1.200 -0.905; I 0.744 2.268 0.196; I -0.515 -0.881 2.168; I -1.940 -0.096 -1.402", "run_times": ["ωB97X-D3(BJ) relaxations of a neutral species, with its vibrations, and its single points in four functionals and with spin–orbit coupling, and its ions at that structure, its Hartree–Fock orbitals and its dipole in small fields, in PySCF (5 atoms): 741 s on 8 vCPUs (Intel Xeon).", "ωB97X-D3(BJ) single points of a neutral and its cation, with the neutral's Hartree–Fock orbitals and G0W0 levels, in PySCF (5 atoms): 133 s on 8 vCPUs (Intel Xeon)."]}